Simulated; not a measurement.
{"property": "core-level binding energies and their shifts (XPS)", "surface": "bare Ru(0001)", "species": "XeF2 (xenon difluoride), after a reaction on the surface. It is split into Xe (bonded to the surface's Ru) and 2 × F (bonded to the surface's Ru). Within the adsorbate 2 Xe–F bonds opened.", "structure_from": "r²SCAN+rVV10 in our DFT code relaxed it, after a search with a learned potential. That search was for the whole adsorbate and met this product on the way, so other products may lie lower, and the barrier to it wasn't calculated. In that functional it lies at -5.58 eV from the clean slab and the free adsorbate.", "series": ["Core levels of the products of the adsorption of fluorinating gases on bare Ru(0001), changing the gas", "Core levels of the products of the adsorption of XeF2 on the close-packed faces of bare metals, changing the metal", "Core levels of the products of the adsorption of XeF2 on the metals, nitrides and oxides that meet in selective deposition, changing the surface", "Core levels of the products of the adsorption of XeF2 on Ru(0001), changing how the surface is ended"], "slab": "The slab was cut from the bulk crystal, with 4 atomic layers. The lowest 2 are held at the bulk's places. Here its cell has 64 Ru, Xe and 2 F in all, on 1.01 nm², which makes 0.99 of the added species per nm².", "definition": "A binding energy is the energy that takes one electron out of that atom's core shell, with the other electrons relaxed and the nuclei held, as in the main line of an X-ray photoelectron spectrum (XPS). It counts from the Fermi level. For a shift from a gas, the clean face's work function is added. A shift is this line less the other, so that a positive one is a higher binding energy. Its initial-state part is the change in the depth of the shell's Kohn–Sham level without a hole, and its final-state part is the rest, which is negative where the hole is better screened. Satellites, multiplets and vibrations are left out.", "method": "Plane-wave PAW DFT in VASP 6.6.1, in r²SCAN, RPBE and PBEsol, all on that one structure, with a cutoff of 450 eV, real-space projectors, Gaussian smearing of 0.15 eV, a shifted 3×3 mesh, and the Coulomb kernel cut off across the vacuum. The PAW files are Ru, Xe_GW and F. Each energy is the difference of two self-consistent total energies, with and without the hole (ΔSCF). The hole is spherical and has no spin, and the rest of the core is frozen. The runs have no spin. The electron goes to the Fermi level. Our own classical correction, for a charge and its mirror image with the calculated dipole, takes out the repulsion of the hole's periodic images. Charges are Bader's, from critic2, and count the hole's own. They're only a rough guide to a shift, since a hole makes its atom's basin swell, and the border between two atoms of one element moves easily. So a species' gain of Bader electrons overstates what the hole draws from the slab, most of all where its atom is bonded to the surface. A bond here is a distance within about 0.4 Å of the sum of two covalent radii.", "scale": "The calculation gives only differences, so each functional is made to match one measured line of each element, which no shift depends on: Xe 3d5/2 at 676.7 eV in Xe gas (as given by Schippers et al., 2014); F 1s at 694.31 eV in HF gas (as given by Beach, 1985); Ru 3d5/2 at 280 eV from the Fermi level in ruthenium (as given by the X-Ray Data Booklet).", "known_errors": "Our lab check was on faces of metals, clean and with atoms or small molecules. r²SCAN missed 19 measured shifts of the substrate's own top atoms by 0.07 eV on average, or 20% of their mean size (RPBE by 0.06 eV and PBEsol by 0.06 eV), and by 0.1 at most, and had the right sign in 15 of the 15 of 0.2 eV or more. It missed 34 binding energies by 0.20 eV on average, or 0.05% (RPBE by 0.26 eV and PBEsol by 0.27 eV), and by 0.7 at most. In a change of those from one species or surface to another it missed by 0.29 eV, or 23% of the changes' mean size. That met our own marks. It had no case like this one, with such a species on this sort of substrate, so these values' errors may be larger. On the molecules by which we chose the PAW files, r²SCAN's shifts differed on average from those of all-electron PySCF, whose whole core relaxes, by 0.04 eV for Xe (1%; 2 molecules; 0.05 eV in the final-state part alone), 0.03 eV for F (3%; 8 molecules; 0.01 eV in the final-state part alone) and 0.34 eV for Ru (5%; 3 molecules; 0.07 eV in the final-state part alone). In tests on Al, Cu or Ru, a line moved by 0.02 eV on average and 0.07 at most with the holes twice as far apart, at the same coverage (6 holes, in PBEsol); by 0.01 eV on average and 0.02 at most with a finer k-mesh (6 holes, in PBEsol); by 0.04 eV on average and 0.14 at most with a cutoff of 600 eV and exact projectors (6 holes, in r²SCAN). At the top of a tall species the holes' distance moved one by 0.11 eV. No thicker slab of a metal was tested. No shift of a surface species from a free molecule was checked against measurements, and such a one also has the error of the face's vacuum level. The lines are for this coverage, and include the field of the species in the other cells. In three PBEsol tests outside metals, a quarter of the coverage moved a line by 0.14 to 0.37 eV, or 14 to 27% of the species' change to the vacuum level. A line also depends on its structure: bonds 0.02 Å shorter moved one molecule's Hf 4f by 0.22 eV.", "substrate": {"about": "Its own lines are of a hole in a supercell of 96 atoms of the bulk crystal, at the slab's calculated lattice. The scales' crystals have lattices of their own, so even a pure metal's line can differ a little from the one that sets its scale.", "binding_energy_eV": {"Ru 3d5/2": {"r²SCAN": 279.99, "RPBE": 280.0, "PBEsol": 279.99}}, "clean_face's_work_function_eV": {"r²SCAN": 5.05, "RPBE": 4.87, "PBEsol": 5.17}, "work_function_with_the_species_in_r²SCAN_eV": 4.76}, "lines": [{"line": "Xe 3d5/2", "atom": "Xe1", "which_is": "Xe, bonded to Ru of the surface", "atoms_like_it_with_itself": 1, "bond_lengths_ang": {"surface Ru": [2.93]}, "height_over_the_clean_face's_outermost_heavy_atom_ang": 2.9, "binding_energy_eV": {"r²SCAN": 670.13, "RPBE": 670.14, "PBEsol": 669.98}, "shifts": [{"from": "free XeF2's Xe bonded to 2 F", "eV": {"r²SCAN": -4.44, "RPBE": -4.46, "PBEsol": -4.32}, "initial-state_part_in_r²SCAN_eV": -1.91, "final-state_part_in_r²SCAN_eV": -2.53}], "in_r²SCAN": {"bader_charge_without_and_with_the_hole_e": [0.1, 0.8], "species'_gain_of_bader_electrons_with_the_hole": 0.36, "correction_for_the_hole's_images_already_included_eV": -0.08}}, {"line": "F 1s", "atom": "F2", "which_is": "F, bonded to 3 Ru of the surface", "atoms_like_it_with_itself": 2, "bond_lengths_ang": {"surface Ru": [2.24, 2.27, 2.28]}, "height_over_the_clean_face's_outermost_heavy_atom_ang": 1.6, "binding_energy_eV": {"r²SCAN": 683.15, "RPBE": 683.17, "PBEsol": 683.29}, "shifts": [{"from": "free XeF2's F bonded to Xe", "eV": {"r²SCAN": -3.14, "RPBE": -3.24, "PBEsol": -3.0}, "initial-state_part_in_r²SCAN_eV": 0.12, "final-state_part_in_r²SCAN_eV": -3.26}], "in_r²SCAN": {"bader_charge_without_and_with_the_hole_e": [-0.68, -0.06], "species'_gain_of_bader_electrons_with_the_hole": 0.41, "range_of_the_like_atoms'_initial-state_shifts_from_this_one_eV": [0.0, 0.09], "correction_for_the_hole's_images_already_included_eV": -0.01}}, {"line": "Ru 3d5/2", "atom": "Ru3", "which_is": "surface Ru bonded to 9 Ru, and to F of the species", "atoms_like_it_with_itself": 6, "bond_lengths_ang": {"Ru": "2.57 to 2.74", "species F": [2.26]}, "height_over_the_clean_face's_outermost_heavy_atom_ang": 0.0, "binding_energy_eV": {"r²SCAN": 279.7, "RPBE": 279.71, "PBEsol": 279.74}, "shifts": [{"from": "the substrate's own line", "eV": {"r²SCAN": -0.29, "RPBE": -0.29, "PBEsol": -0.26}, "initial-state_part_in_r²SCAN_eV": -0.2, "final-state_part_in_r²SCAN_eV": -0.09}], "in_r²SCAN": {"bader_charge_without_and_with_the_hole_e": [0.12, -0.16], "correction_for_the_hole's_images_already_included_eV": 0.0}}, {"line": "Ru 3d5/2", "atom": "Ru4", "which_is": "surface Ru bonded to 9 Ru, and to Xe of the species", "atoms_like_it_with_itself": 1, "bond_lengths_ang": {"Ru": "2.58 to 2.74", "species Xe": [2.93]}, "height_over_the_clean_face's_outermost_heavy_atom_ang": 0.0, "binding_energy_eV": {"r²SCAN": 279.62, "RPBE": 279.63, "PBEsol": 279.67}, "shifts": [{"from": "the substrate's own line", "eV": {"r²SCAN": -0.37, "RPBE": -0.36, "PBEsol": -0.33}, "initial-state_part_in_r²SCAN_eV": -0.33, "final-state_part_in_r²SCAN_eV": -0.04}], "in_r²SCAN": {"bader_charge_without_and_with_the_hole_e": [-0.01, -0.28], "correction_for_the_hole's_images_already_included_eV": 0.0}}], "agreement_of_the_functionals": {"shifts_whose_sign_they_agree_on": 4, "shifts_whose_sign_they_disagree_on": 0, "their_mean_span": "0.12 eV, or 6% of the shifts' mean size"}, "clean_face's_top_atoms'_binding_energies_in_r²SCAN_eV": ["Ru bonded to 9 Ru, 0.0 Å deep: 279.65", "Ru bonded to 12 Ru, 2.0 Å deep: 280.16"], "structure": {"about": "In Å, with z along the outward normal. The atoms with lines are numbered, and the rest of the species and the slab's nearest atoms follow.", "cell_ang": [[10.788, 0.0, 0.0], [-5.394, 9.343, 0.0], [0.0, 0.0, 20.0]], "atoms": ["Xe1 0.00 0.00 0.00", "F2 2.65 1.56 -1.29", "Ru3 -2.74 -0.04 -2.94", "Ru4 -0.02 -0.02 -2.93", "F -2.65 -1.57 -1.28", "Ru -1.40 -2.36 -2.94", "Ru 1.35 2.33 -2.95", "Ru 4.01 2.31 -2.94", "Ru 2.69 0.00 -2.95", "Ru -4.06 -2.34 -2.93", "Ru -4.07 0.77 -4.98", "Ru -0.02 -1.59 -4.98", "Ru -1.38 0.76 -4.98", "Ru 1.32 0.76 -5.00", "Ru -2.72 -1.58 -5.03", "Ru -5.42 -0.02 -2.96", "Ru -4.06 2.33 -2.94", "Ru 1.34 -2.39 -2.94", "Ru -1.40 2.35 -2.94", "Ru 2.67 4.65 -2.96"]}, "run_times": ["the ground state of a slab in VASP, in PBEsol and then RPBE and then r²SCAN (67 atoms): 1,232 s on 16 vCPUs (AMD EPYC).", "a core hole of a slab in VASP, in PBEsol and then RPBE and then r²SCAN, 4 runs (67 atoms): 1,171 to 1,865 s each on 16 vCPUs (AMD EPYC, Intel Xeon)."]}